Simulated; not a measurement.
{"material": "amorphous P₀.₇Al₀.₃O₁.₈₉N₀.₂₁ on GaN", "family": "amorphous insulators on GaN and silicon carbide", "design": {"channel": "GaN", "host": "P", "guest": "Al", "share": 0.3, "nitrogen": 0.1}, "what": "one periodic stack of amorphous P₀.₇Al₀.₃O₁.₈₉N₀.₂₁ and GaN(0001), with two interfaces", "formula": "Al12Ga120H18N129O81P27", "method": "Quenched from the melt with the learned potential PET-MAD, and partly relaxed in r²SCAN with the channel's inner planes held. The barriers use this stack's line-up, HSE06 edges for the channel, and dielectric-dependent PBE0 edges for the vibrating glass. The channel is two mirrored halves, whose backs are capped with hydrogen and face each other across a gap.", "check_against_measurements": {"summary": "Barriers for holes were compared with 18 photoemission values from three groups, mostly of simple oxides on GaN. A change of insulator within one group's values was 0.63 eV off, against 1.03 eV for predicting no change, but among the metal oxides alone it was hardly better than predicting no change. Barriers for electrons failed the same check (1.6 eV off, no better than no change), and oxynitrides, the interface's own dipole and the other properties are unchecked.", "properties": {"barrier for holes": {"bar": "missed, with an error in a change of 0.63 eV, where 0.5 was allowed and predicting no change gives 1.03", "least_change_taken_as_resolved": "0.65 eV"}}, "failed": {"barrier for electrons": "an error in a change of 1.63 eV, against a bar of 0.50 and 1.60 for predicting no change"}}, "known_limit": "Against 12 measured cases on GaN and SiC, ten of this method's conduction edges were within about 0.8 eV, as often high as low. MgO's was about 3 eV too low, and that of an oxide of Al and Ti 1.5 eV too high. So a change in the barrier for electrons between insulators was no better than predicting none.", "caveats": ["By our own rule, a cell is partly crystallised if its cations' strongest Bragg peak is over half a perfect crystal's. Glassy ones have 0.15 to 0.4 of it, and some lie between.", "The hybrid's gaps of these glasses can miss those of real films by about 2 eV either way. Silica's is 9.9 eV against a measured 8.9 (Afanas'ev and Stesmans, 2000), and MgO's barriers on GaN are 2.3 eV for holes and 0.1 for electrons, against a measured 1.2 and 2.8 (Supardan and colleagues, 2019)."], "quench_ps": 13.8, "partly_crystallised": false, "strongest_bragg_peak_of_the_cations": 0.205, "barriers_ev": {"electrons": 2.438, "holes": 3.169}, "r2scan_gap_at_one_k_point_ev": 0.051, "largest_force_left_ev_angstrom": 0.119, "structure_from_learned_potential": {"lattice_angstrom": [[9.567, 5.524, 0.0], [-9.567, 5.524, 0.0], [0.0, 0.0, 47.55]], "sites_fractional": [["Ga", 0.0102, 0.5045, 0.5916], ["Ga", 0.1459, 0.8153, 0.5888], ["Ga", 0.9901, 0.9859, 0.5882], ["Ga", 0.1741, 0.3364, 0.5887], ["Ga", 0.3391, 0.673, 0.5872], ["Ga", 0.3174, 0.1542, 0.5904], ["Ga", 0.5174, 0.4939, 0.5913], ["Ga", 0.6672, 0.8327, 0.5904], ["Ga", 0.4986, 0.005, 0.5911], ["Ga", 0.6619, 0.3415, 0.591], ["Ga", 0.847, 0.6622, 0.5871], ["Ga", 0.8355, 0.1685, 0.5888], ["N", 0.1689, 0.6636, 0.5751], ["N", 0.3224, 0.989, 0.5792], ["N", 0.1567, 0.1601, 0.5767], ["N", 0.3468, 0.5048, 0.5784], ["N", 0.5053, 0.8416, 0.577], ["N", 0.4852, 0.3171, 0.5759], ["N", 0.6745, 0.6683, 0.5777], ["N", 0.8301, 0.999, 0.5768], ["N", 0.6669, 0.1723, 0.5785], ["N", 0.8374, 0.49, 0.5758], ["N", 0.9992, 0.8349, 0.5717], ["N", 0.0051, 0.335, 0.5776], ["Ga", 0.1658, 0.6659, 0.5346], ["Ga", 0.3315, 0.9984, 0.5361], ["Ga", 0.1654, 0.1653, 0.5352], ["Ga", 0.3359, 0.5007, 0.5358], ["Ga", 0.5014, 0.8354, 0.5353], ["Ga", 0.498, 0.3311, 0.5351], ["Ga", 0.6677, 0.6672, 0.5358], ["Ga", 0.833, 0.9995, 0.5352], ["Ga", 0.6666, 0.1681, 0.5361], ["Ga", 0.8341, 0.498, 0.5351], ["Ga", 0.0002, 0.834, 0.5328], ["Ga", 0.0007, 0.3344, 0.5356], ["N", 0.0, 0.5, 0.522], ["N", 0.1667, 0.8333, 0.522], ["N", 0.0, 0.0, 0.522], ["N", 0.1667, 0.3333, 0.522], ["N", 0.3333, 0.6667, 0.522], ["N", 0.3333, 0.1667, 0.522], ["N", 0.5, 0.5, 0.522], ["N", 0.6667, 0.8333, 0.522], ["N", 0.5, 0.0, 0.522], ["N", 0.6667, 0.3333, 0.522], ["N", 0.8333, 0.6667, 0.522], ["N", 0.8333, 0.1667, 0.522], ["Ga", 0.0, 0.5, 0.4808], ["Ga", 0.1667, 0.8333, 0.4808], ["Ga", 0.0, 0.0, 0.4808], ["Ga", 0.1667, 0.3333, 0.4808], ["Ga", 0.3333, 0.6667, 0.4808], ["Ga", 0.3333, 0.1667, 0.4808], ["Ga", 0.5, 0.5, 0.4808], ["Ga", 0.6667, 0.8333, 0.4808], ["Ga", 0.5, 0.0, 0.4808], ["Ga", 0.6667, 0.3333, 0.4808], ["Ga", 0.8333, 0.6667, 0.4808], ["Ga", 0.8333, 0.1667, 0.4808], ["N", 0.1667, 0.6667, 0.4674], ["N", 0.3333, 1.0, 0.4674], ["N", 0.1667, 0.1667, 0.4674], ["N", 0.3333, 0.5, 0.4674], ["N", 0.5, 0.8333, 0.4674], ["N", 0.5, 0.3333, 0.4674], ["N", 0.6667, 0.6667, 0.4674], ["N", 0.8333, 1.0, 0.4674], ["N", 0.6667, 0.1667, 0.4674], ["N", 0.8333, 0.5, 0.4674], ["N", 0.0, 0.8333, 0.4674], ["N", 1.0, 0.3333, 0.4674], ["Ga", 0.1667, 0.6667, 0.4262], ["Ga", 0.3333, 1.0, 0.4262], ["Ga", 0.1667, 0.1667, 0.4262], ["Ga", 0.3333, 0.5, 0.4262], ["Ga", 0.5, 0.8333, 0.4262], ["Ga", 0.5, 0.3333, 0.4262], ["Ga", 0.6667, 0.6667, 0.4262], ["Ga", 0.8333, 1.0, 0.4262], ["Ga", 0.6667, 0.1667, 0.4262], ["Ga", 0.8333, 0.5, 0.4262], ["Ga", 0.0, 0.8333, 0.4262], ["Ga", 1.0, 0.3333, 0.4262], ["N", 0.0, 0.5, 0.4127], ["N", 0.1667, 0.8333, 0.4127], ["N", 0.0, 0.0, 0.4127], ["N", 0.1667, 0.3333, 0.4127], ["N", 0.3333, 0.6667, 0.4127], ["N", 0.3333, 0.1667, 0.4127], ["N", 0.5, 0.5, 0.4127], ["N", 0.6667, 0.8333, 0.4127], ["N", 0.5, 0.0, 0.4127], ["N", 0.6667, 0.3333, 0.4127], ["N", 0.8333, 0.6667, 0.4127], ["N", 0.8333, 0.1667, 0.4127], ["Ga", 0.0, 0.5, 0.3716], ["Ga", 0.1667, 0.8333, 0.3716], ["Ga", 0.0, 0.0, 0.3716], ["Ga", 0.1667, 0.3333, 0.3716], ["Ga", 0.3333, 0.6667, 0.3716], ["Ga", 0.3333, 0.1667, 0.3716], ["Ga", 0.5, 0.5, 0.3716], ["Ga", 0.6667, 0.8333, 0.3716], ["Ga", 0.5, 0.0, 0.3716], ["Ga", 0.6667, 0.3333, 0.3716], ["Ga", 0.8333, 0.6667, 0.3716], ["Ga", 0.8333, 0.1667, 0.3716], ["N", 0.1667, 0.6667, 0.3581], ["N", 0.3333, 1.0, 0.3581], ["N", 0.1667, 0.1667, 0.3581], ["N", 0.3333, 0.5, 0.3581], ["N", 0.5, 0.8333, 0.3581], ["N", 0.5, 0.3333, 0.3581], ["N", 0.6667, 0.6667, 0.3581], ["N", 0.8333, 1.0, 0.3581], ["N", 0.6667, 0.1667, 0.3581], ["N", 0.8333, 0.5, 0.3581], ["N", 0.0, 0.8333, 0.3581], ["N", 1.0, 0.3333, 0.3581], ["H", 0.3333, 1.0, 0.3367], ["H", 0.1667, 0.1667, 0.3367], ["H", 0.3333, 0.5, 0.3367], ["H", 0.5, 0.8333, 0.3367], ["H", 0.6667, 0.6667, 0.3367], ["H", 0.6667, 0.1667, 0.3367], ["H", 0.8333, 0.5, 0.3367], ["H", 0.0, 0.8333, 0.3367], ["H", 1.0, 0.3333, 0.3367], ["Ga", 0.9863, 0.4936, 0.0019], ["Ga", 0.1632, 0.8363, 0.9998], ["Ga", 0.0029, 0.0023, 0.0024], ["Ga", 0.164, 0.3377, 0.0018], ["Ga", 0.3344, 0.6775, 0.9989], ["Ga", 0.3379, 0.1647, 0.0019], ["Ga", 0.5007, 0.4996, 0.0052], ["Ga", 0.671, 0.8409, 0.0033], ["Ga", 0.5037, 0.0005, 0.0015], ["Ga", 0.686, 0.3425, 0.9992], ["Ga", 0.8342, 0.6723, 0.0014], ["Ga", 0.8343, 0.1689, 0.0025], ["N", 0.1604, 0.6641, 0.011], ["N", 0.3358, 0.999, 0.0136], ["N", 0.1731, 0.1731, 0.0119], ["N", 0.3337, 0.5058, 0.0111], ["N", 0.5011, 0.8339, 0.0143], ["N", 0.5069, 0.3336, 0.0121], ["N", 0.6653, 0.6692, 0.013], ["N", 0.8377, 0.0055, 0.0156], ["N", 0.6674, 0.1697, 0.0131], ["N", 0.8317, 0.5098, 0.0156], ["N", 0.9979, 0.8353, 0.0144], ["N", 0.0007, 0.3344, 0.0148], ["Ga", 0.1657, 0.6666, 0.0542], ["Ga", 0.3336, 0.9991, 0.0552], ["Ga", 0.1673, 0.1672, 0.0551], ["Ga", 0.3326, 0.5016, 0.0552], ["Ga", 0.4998, 0.8333, 0.0555], ["Ga", 0.5015, 0.3323, 0.0552], ["Ga", 0.6681, 0.668, 0.0557], ["Ga", 0.8342, 0.0011, 0.0562], ["Ga", 0.6665, 0.167, 0.0552], ["Ga", 0.8328, 0.501, 0.056], ["Ga", 0.9999, 0.8332, 0.0554], ["Ga", 0.9998, 0.3333, 0.056], ["N", 0.0, 0.5, 0.0681], ["N", 0.1667, 0.8333, 0.0681], ["N", 0.0, 0.0, 0.0681], ["N", 0.1667, 0.3333, 0.0681], ["N", 0.3333, 0.6667, 0.0681], ["N", 0.3333, 0.1667, 0.0681], ["N", 0.5, 0.5, 0.0681], ["N", 0.6667, 0.8333, 0.0681], ["N", 0.5, 0.0, 0.0681], ["N", 0.6667, 0.3333, 0.0681], ["N", 0.8333, 0.6667, 0.0681], ["N", 0.8333, 0.1667, 0.0681], ["Ga", 0.0, 0.5, 0.1092], ["Ga", 0.1667, 0.8333, 0.1092], ["Ga", 0.0, 0.0, 0.1092], ["Ga", 0.1667, 0.3333, 0.1092], ["Ga", 0.3333, 0.6667, 0.1092], ["Ga", 0.3333, 0.1667, 0.1092], ["Ga", 0.5, 0.5, 0.1092], ["Ga", 0.6667, 0.8333, 0.1092], ["Ga", 0.5, 0.0, 0.1092], ["Ga", 0.6667, 0.3333, 0.1092], ["Ga", 0.8333, 0.6667, 0.1092], ["Ga", 0.8333, 0.1667, 0.1092], ["N", 0.1667, 0.6667, 0.1227], ["N", 0.3333, 1.0, 0.1227], ["N", 0.1667, 0.1667, 0.1227], ["N", 0.3333, 0.5, 0.1227], ["N", 0.5, 0.8333, 0.1227], ["N", 0.5, 0.3333, 0.1227], ["N", 0.6667, 0.6667, 0.1227], ["N", 0.8333, 1.0, 0.1227], ["N", 0.6667, 0.1667, 0.1227], ["N", 0.8333, 0.5, 0.1227], ["N", 0.0, 0.8333, 0.1227], ["N", 1.0, 0.3333, 0.1227], ["Ga", 0.1667, 0.6667, 0.1639], ["Ga", 0.3333, 1.0, 0.1639], ["Ga", 0.1667, 0.1667, 0.1639], ["Ga", 0.3333, 0.5, 0.1639], ["Ga", 0.5, 0.8333, 0.1639], ["Ga", 0.5, 0.3333, 0.1639], ["Ga", 0.6667, 0.6667, 0.1639], ["Ga", 0.8333, 1.0, 0.1639], ["Ga", 0.6667, 0.1667, 0.1639], ["Ga", 0.8333, 0.5, 0.1639], ["Ga", 0.0, 0.8333, 0.1639], ["Ga", 1.0, 0.3333, 0.1639], ["N", 0.0, 0.5, 0.1773], ["N", 0.1667, 0.8333, 0.1773], ["N", 0.0, 0.0, 0.1773], ["N", 0.1667, 0.3333, 0.1773], ["N", 0.3333, 0.6667, 0.1773], ["N", 0.3333, 0.1667, 0.1773], ["N", 0.5, 0.5, 0.1773], ["N", 0.6667, 0.8333, 0.1773], ["N", 0.5, 0.0, 0.1773], ["N", 0.6667, 0.3333, 0.1773], ["N", 0.8333, 0.6667, 0.1773], ["N", 0.8333, 0.1667, 0.1773], ["Ga", 0.0, 0.5, 0.2185], ["Ga", 0.1667, 0.8333, 0.2185], ["Ga", 0.0, 0.0, 0.2185], ["Ga", 0.1667, 0.3333, 0.2185], ["Ga", 0.3333, 0.6667, 0.2185], ["Ga", 0.3333, 0.1667, 0.2185], ["Ga", 0.5, 0.5, 0.2185], ["Ga", 0.6667, 0.8333, 0.2185], ["Ga", 0.5, 0.0, 0.2185], ["Ga", 0.6667, 0.3333, 0.2185], ["Ga", 0.8333, 0.6667, 0.2185], ["Ga", 0.8333, 0.1667, 0.2185], ["N", 0.1667, 0.6667, 0.2319], ["N", 0.3333, 1.0, 0.2319], ["N", 0.1667, 0.1667, 0.2319], ["N", 0.3333, 0.5, 0.2319], ["N", 0.5, 0.8333, 0.2319], ["N", 0.5, 0.3333, 0.2319], ["N", 0.6667, 0.6667, 0.2319], ["N", 0.8333, 1.0, 0.2319], ["N", 0.6667, 0.1667, 0.2319], ["N", 0.8333, 0.5, 0.2319], ["N", 0.0, 0.8333, 0.2319], ["N", 1.0, 0.3333, 0.2319], ["H", 0.3333, 1.0, 0.2534], ["H", 0.1667, 0.1667, 0.2534], ["H", 0.3333, 0.5, 0.2534], ["H", 0.5, 0.8333, 0.2534], ["H", 0.6667, 0.6667, 0.2534], ["H", 0.6667, 0.1667, 0.2534], ["H", 0.8333, 0.5, 0.2534], ["H", 0.0, 0.8333, 0.2534], ["H", 1.0, 0.3333, 0.2534], ["O", 0.3299, 0.7163, 0.6256], ["O", 0.7646, 0.4417, 0.6642], ["N", 0.6333, 0.4565, 0.6198], ["O", 0.5284, 0.9917, 0.9626], ["Al", 0.0822, 0.8778, 0.8807], ["O", 0.1601, 0.034, 0.7001], ["O", 0.9864, 0.0176, 0.9632], ["N", 0.5013, 0.6956, 0.8055], ["N", 0.7919, 0.9938, 0.6707], ["O", 0.6884, 0.8817, 0.7604], ["O", 0.8719, 0.9889, 0.8369], ["O", 0.9789, 0.5064, 0.699], ["P", 0.5545, 0.6077, 0.818], ["O", 0.1497, 0.2457, 0.9208], ["P", 0.7364, 0.3475, 0.7522], ["N", 0.1527, 0.2385, 0.7231], ["Al", 0.9324, 0.334, 0.9457], ["P", 0.8899, 0.1399, 0.6571], ["O", 0.3512, 0.9786, 0.8137], ["Al", 0.2568, 0.9845, 0.9386], ["O", 0.0484, 0.2153, 0.7735], ["P", 0.331, 0.5673, 0.7339], ["O", 0.7615, 0.7008, 0.7541], ["O", 0.8585, 0.2094, 0.8107], ["Al", 0.6728, 0.8228, 0.9124], ["O", 0.0399, 0.1455, 0.6537], ["O", 0.5315, 0.8415, 0.9219], ["O", 0.4001, 0.5141, 0.7134], ["O", 0.6963, 0.8491, 0.8757], ["O", 0.7235, 0.2223, 0.7699], ["O", 0.3689, 0.9981, 0.6742], ["O", 0.5293, 0.9146, 0.6639], ["O", 0.2375, 0.3369, 0.6264], ["O", 0.9162, 0.8372, 0.8685], ["O", 0.7966, 0.538, 0.9145], ["O", 0.9122, 0.4572, 0.8796], ["O", 0.2757, 0.2643, 0.6745], ["P", 0.2231, 0.3902, 0.9352], ["P", 0.8687, 0.2949, 0.8811], ["O", 0.8343, 0.978, 0.921], ["O", 0.7187, 0.879, 0.9648], ["P", 0.9462, 0.5628, 0.906], ["O", 0.6002, 0.3634, 0.7561], ["O", 0.0526, 0.8334, 0.6636], ["Al", 0.2446, 0.1934, 0.8996], ["N", 0.3451, 0.2054, 0.8229], ["O", 0.4679, 0.113, 0.8563], ["O", 0.8476, 0.1619, 0.6279], ["P", 0.7982, 0.8503, 0.8539], ["P", 0.7172, 0.5767, 0.939], ["O", 0.1855, 0.6651, 0.6681], ["O", 0.1772, 0.0122, 0.9073], ["O", 0.4378, 0.6966, 0.7479], ["O", 0.8374, 0.4896, 0.7654], ["O", 0.3522, 0.7328, 0.9605], ["P", 0.7994, 0.8552, 0.7485], ["P", 0.3026, 0.31, 0.837], ["Al", 0.4671, 0.5695, 0.6792], ["P", 0.4411, 0.8656, 0.9429], ["Al", 0.4143, 0.2315, 0.7532], ["P", 0.5118, 0.0474, 0.6605], ["O", 0.0067, 0.5151, 0.9287], ["O", 0.6307, 0.1712, 0.6751], ["O", 0.2331, 0.4539, 0.7552], ["Al", 0.1947, 0.9103, 0.6858], ["O", 0.3526, 0.9106, 0.9251], ["O", 0.5913, 0.7472, 0.6801], ["O", 0.9605, 0.2628, 0.8631], ["Al", 0.8032, 0.333, 0.6855], ["O", 0.2741, 0.2758, 0.8683], ["N", 0.5984, 0.4305, 0.953], ["O", 0.1524, 0.8861, 0.9644], ["O", 0.4266, 0.4697, 0.8353], ["Al", 0.5146, 0.8166, 0.7789], ["P", 0.2326, 0.595, 0.6444], ["P", 0.4427, 0.3213, 0.9442], ["O", 0.6381, 0.823, 0.6297], ["O", 0.8259, 0.6606, 0.961], ["P", 0.6149, 0.2472, 0.8504], ["O", 0.2383, 0.115, 0.6311], ["P", 0.1975, 0.2129, 0.6453], ["O", 0.6479, 0.2308, 0.8183], ["O", 0.3719, 0.8483, 0.7747], ["O", 0.2837, 0.5138, 0.9174], ["O", 0.9131, 0.2632, 0.6756], ["P", 0.3153, 0.9463, 0.7796], ["O", 0.7155, 0.2106, 0.8683], ["N", 0.0303, 0.5577, 0.8192], ["O", 0.6628, 0.6605, 0.9232], ["O", 0.3162, 0.5415, 0.6605], ["O", 0.1679, 0.8991, 0.7742], ["N", 0.9926, 0.6955, 0.6171], ["O", 0.3061, 0.2847, 0.768], ["O", 0.2263, 0.5932, 0.7155], ["P", 0.8513, 0.0057, 0.9525], ["O", 0.0386, 0.71, 0.8952], ["P", 0.3315, 0.0694, 0.8356], ["O", 0.8533, 0.1462, 0.9608], ["P", 0.1234, 0.6266, 0.6992], ["O", 0.3857, 0.23, 0.7169], ["O", 0.7079, 0.7094, 0.8367], ["P", 0.6486, 0.8725, 0.6601], ["O", 0.9385, 0.8987, 0.6251], ["O", 0.7999, 0.6771, 0.6517], ["O", 0.6313, 0.3825, 0.8568], ["O", 0.6157, 0.5289, 0.8013], ["O", 0.5685, 0.4955, 0.6696], ["Al", 0.7107, 0.5457, 0.7717], ["P", 0.2393, 0.1903, 0.7057], ["O", 0.1512, 0.7682, 0.7094], ["P", 0.9536, 0.7799, 0.6388], ["O", 0.1037, 0.4888, 0.6284], ["P", 0.7121, 0.1539, 0.8], ["O", 0.7518, 0.3165, 0.7225], ["O", 0.4212, 0.0902, 0.7663], ["O", 0.2059, 0.9735, 0.8541], ["O", 0.1613, 0.2871, 0.8257], ["O", 0.3456, 0.3835, 0.9547], ["O", 0.3727, 0.1717, 0.9587], ["O", 0.8527, 0.3784, 0.9724], ["N", 0.1113, 0.6605, 0.8264], ["O", 0.6197, 0.0012, 0.7984], ["Al", 0.9757, 0.1795, 0.8304], ["O", 0.862, 0.2565, 0.9115], ["P", 0.6884, 0.51, 0.6507], ["P", 0.1731, 0.2812, 0.7554], ["O", 0.5062, 0.0698, 0.6289], ["O", 0.4183, 0.2865, 0.9131], ["O", 0.1155, 0.3763, 0.9588]]}, "structure_after_r2scan": {"lattice_angstrom": [[9.567, 5.524, 0.0], [-9.567, 5.524, 0.0], [0.0, 0.0, 47.55]], "sites_fractional": [["Ga", 0.0039, 0.5003, 0.5918], ["Ga", 0.1423, 0.8131, 0.5894], ["Ga", 0.9866, 0.983, 0.5887], ["Ga", 0.1692, 0.3322, 0.5895], ["Ga", 0.3342, 0.6698, 0.5878], ["Ga", 0.3173, 0.1537, 0.5898], ["Ga", 0.5124, 0.492, 0.5918], ["Ga", 0.6627, 0.8293, 0.591], ["Ga", 0.4947, 0.0015, 0.5912], ["Ga", 0.658, 0.3394, 0.5911], ["Ga", 0.8425, 0.6602, 0.5871], ["Ga", 0.8311, 0.1652, 0.5892], ["N", 0.1641, 0.6608, 0.5756], ["N", 0.3195, 0.987, 0.5793], ["N", 0.1544, 0.1575, 0.5774], ["N", 0.3411, 0.501, 0.5791], ["N", 0.5008, 0.8377, 0.5773], ["N", 0.4836, 0.317, 0.5755], ["N", 0.6709, 0.6663, 0.5779], ["N", 0.8265, 0.9959, 0.5773], ["N", 0.663, 0.1692, 0.5789], ["N", 0.833, 0.4882, 0.5758], ["N", 0.9968, 0.8332, 0.5721], ["N", 0.001, 0.3315, 0.5779], ["Ga", 0.1654, 0.6657, 0.5348], ["Ga", 0.3312, 0.9981, 0.536], ["Ga", 0.165, 0.1652, 0.5353], ["Ga", 0.3352, 0.5001, 0.536], ["Ga", 0.5009, 0.8348, 0.5355], ["Ga", 0.4981, 0.3314, 0.5349], ["Ga", 0.6672, 0.6669, 0.5358], ["Ga", 0.8324, 0.9991, 0.5354], ["Ga", 0.666, 0.1679, 0.5362], ["Ga", 0.8336, 0.4978, 0.535], ["Ga", 0.0002, 0.8339, 0.5329], ["Ga", 0.0002, 0.3339, 0.5358], ["N", 0.0, 0.5, 0.522], ["N", 0.1667, 0.8333, 0.522], ["N", 0.0, 0.0, 0.522], ["N", 0.1667, 0.3333, 0.522], ["N", 0.3333, 0.6667, 0.522], ["N", 0.3333, 0.1667, 0.522], ["N", 0.5, 0.5, 0.522], ["N", 0.6667, 0.8333, 0.522], ["N", 0.5, 0.0, 0.522], ["N", 0.6667, 0.3333, 0.522], ["N", 0.8333, 0.6667, 0.522], ["N", 0.8333, 0.1667, 0.522], ["Ga", 0.0, 0.5, 0.4808], ["Ga", 0.1667, 0.8333, 0.4808], ["Ga", 0.0, 0.0, 0.4808], ["Ga", 0.1667, 0.3333, 0.4808], ["Ga", 0.3333, 0.6667, 0.4808], ["Ga", 0.3333, 0.1667, 0.4808], ["Ga", 0.5, 0.5, 0.4808], ["Ga", 0.6667, 0.8333, 0.4808], ["Ga", 0.5, 0.0, 0.4808], ["Ga", 0.6667, 0.3333, 0.4808], ["Ga", 0.8333, 0.6667, 0.4808], ["Ga", 0.8333, 0.1667, 0.4808], ["N", 0.1667, 0.6667, 0.4674], ["N", 0.3333, 1.0, 0.4674], ["N", 0.1667, 0.1667, 0.4674], ["N", 0.3333, 0.5, 0.4674], ["N", 0.5, 0.8333, 0.4674], ["N", 0.5, 0.3333, 0.4674], ["N", 0.6667, 0.6667, 0.4674], ["N", 0.8333, 1.0, 0.4674], ["N", 0.6667, 0.1667, 0.4674], ["N", 0.8333, 0.5, 0.4674], ["N", 0.0, 0.8333, 0.4674], ["N", 1.0, 0.3333, 0.4674], ["Ga", 0.1667, 0.6667, 0.4262], ["Ga", 0.3333, 1.0, 0.4262], ["Ga", 0.1667, 0.1667, 0.4262], ["Ga", 0.3333, 0.5, 0.4262], ["Ga", 0.5, 0.8333, 0.4262], ["Ga", 0.5, 0.3333, 0.4262], ["Ga", 0.6667, 0.6667, 0.4262], ["Ga", 0.8333, 1.0, 0.4262], ["Ga", 0.6667, 0.1667, 0.4262], ["Ga", 0.8333, 0.5, 0.4262], ["Ga", 0.0, 0.8333, 0.4262], ["Ga", 1.0, 0.3333, 0.4262], ["N", 0.0, 0.5, 0.4127], ["N", 0.1667, 0.8333, 0.4127], ["N", 0.0, 0.0, 0.4127], ["N", 0.1667, 0.3333, 0.4127], ["N", 0.3333, 0.6667, 0.4127], ["N", 0.3333, 0.1667, 0.4127], ["N", 0.5, 0.5, 0.4127], ["N", 0.6667, 0.8333, 0.4127], ["N", 0.5, 0.0, 0.4127], ["N", 0.6667, 0.3333, 0.4127], ["N", 0.8333, 0.6667, 0.4127], ["N", 0.8333, 0.1667, 0.4127], ["Ga", 0.0, 0.5, 0.3716], ["Ga", 0.1667, 0.8333, 0.3716], ["Ga", 0.0, 0.0, 0.3716], ["Ga", 0.1667, 0.3333, 0.3716], ["Ga", 0.3333, 0.6667, 0.3716], ["Ga", 0.3333, 0.1667, 0.3716], ["Ga", 0.5, 0.5, 0.3716], ["Ga", 0.6667, 0.8333, 0.3716], ["Ga", 0.5, 0.0, 0.3716], ["Ga", 0.6667, 0.3333, 0.3716], ["Ga", 0.8333, 0.6667, 0.3716], ["Ga", 0.8333, 0.1667, 0.3716], ["N", 0.1667, 0.6667, 0.3581], ["N", 0.3333, 1.0, 0.3581], ["N", 0.1667, 0.1667, 0.3581], ["N", 0.3333, 0.5, 0.3581], ["N", 0.5, 0.8333, 0.3581], ["N", 0.5, 0.3333, 0.3581], ["N", 0.6667, 0.6667, 0.3581], ["N", 0.8333, 1.0, 0.3581], ["N", 0.6667, 0.1667, 0.3581], ["N", 0.8333, 0.5, 0.3581], ["N", 0.0, 0.8333, 0.3581], ["N", 1.0, 0.3333, 0.3581], ["H", 0.3333, 1.0, 0.3367], ["H", 0.1667, 0.1667, 0.3367], ["H", 0.3333, 0.5, 0.3367], ["H", 0.5, 0.8333, 0.3367], ["H", 0.6667, 0.6667, 0.3367], ["H", 0.6667, 0.1667, 0.3367], ["H", 0.8333, 0.5, 0.3367], ["H", 0.0, 0.8333, 0.3367], ["H", 1.0, 0.3333, 0.3367], ["Ga", 0.9907, 0.4935, 0.0005], ["Ga", 0.1658, 0.8367, 0.999], ["Ga", 0.0049, 0.0033, 0.0022], ["Ga", 0.1722, 0.3414, 0.0024], ["Ga", 0.3377, 0.6756, 0.9984], ["Ga", 0.3454, 0.1705, 0.0012], ["Ga", 0.5108, 0.526, 0.9921], ["Ga", 0.6755, 0.8414, 0.003], ["Ga", 0.506, 0.0003, 0.0006], ["Ga", 0.6784, 0.3411, 0.0017], ["Ga", 0.8326, 0.6704, 0.0006], ["Ga", 0.8397, 0.1754, 0.0003], ["N", 0.1631, 0.6659, 0.0107], ["N", 0.3385, 0.0005, 0.0129], ["N", 0.1765, 0.1731, 0.0117], ["N", 0.3331, 0.5089, 0.0125], ["N", 0.5043, 0.8357, 0.014], ["N", 0.5085, 0.3376, 0.0117], ["N", 0.6765, 0.6783, 0.0147], ["N", 0.8417, 0.0116, 0.0149], ["N", 0.671, 0.1696, 0.0125], ["N", 0.8356, 0.5084, 0.0148], ["N", 0.0006, 0.8353, 0.0136], ["N", 0.0052, 0.3349, 0.0145], ["Ga", 0.1665, 0.6663, 0.0536], ["Ga", 0.334, 0.9999, 0.0546], ["Ga", 0.1683, 0.1678, 0.0549], ["Ga", 0.335, 0.5023, 0.0539], ["Ga", 0.5001, 0.8328, 0.0551], ["Ga", 0.5015, 0.3356, 0.0535], ["Ga", 0.6671, 0.6667, 0.0548], ["Ga", 0.8339, 0.0012, 0.0554], ["Ga", 0.6669, 0.1669, 0.0548], ["Ga", 0.8335, 0.5016, 0.0556], ["Ga", 0.9991, 0.8323, 0.0548], ["Ga", 0.0006, 0.3333, 0.0554], ["N", 0.0, 0.5, 0.0681], ["N", 0.1667, 0.8333, 0.0681], ["N", 0.0, 0.0, 0.0681], ["N", 0.1667, 0.3333, 0.0681], ["N", 0.3333, 0.6667, 0.0681], ["N", 0.3333, 0.1667, 0.0681], ["N", 0.5, 0.5, 0.0681], ["N", 0.6667, 0.8333, 0.0681], ["N", 0.5, 0.0, 0.0681], ["N", 0.6667, 0.3333, 0.0681], ["N", 0.8333, 0.6667, 0.0681], ["N", 0.8333, 0.1667, 0.0681], ["Ga", 0.0, 0.5, 0.1092], ["Ga", 0.1667, 0.8333, 0.1092], ["Ga", 0.0, 0.0, 0.1092], ["Ga", 0.1667, 0.3333, 0.1092], ["Ga", 0.3333, 0.6667, 0.1092], ["Ga", 0.3333, 0.1667, 0.1092], ["Ga", 0.5, 0.5, 0.1092], ["Ga", 0.6667, 0.8333, 0.1092], ["Ga", 0.5, 0.0, 0.1092], ["Ga", 0.6667, 0.3333, 0.1092], ["Ga", 0.8333, 0.6667, 0.1092], ["Ga", 0.8333, 0.1667, 0.1092], ["N", 0.1667, 0.6667, 0.1227], ["N", 0.3333, 1.0, 0.1227], ["N", 0.1667, 0.1667, 0.1227], ["N", 0.3333, 0.5, 0.1227], ["N", 0.5, 0.8333, 0.1227], ["N", 0.5, 0.3333, 0.1227], ["N", 0.6667, 0.6667, 0.1227], ["N", 0.8333, 1.0, 0.1227], ["N", 0.6667, 0.1667, 0.1227], ["N", 0.8333, 0.5, 0.1227], ["N", 0.0, 0.8333, 0.1227], ["N", 1.0, 0.3333, 0.1227], ["Ga", 0.1667, 0.6667, 0.1639], ["Ga", 0.3333, 1.0, 0.1639], ["Ga", 0.1667, 0.1667, 0.1639], ["Ga", 0.3333, 0.5, 0.1639], ["Ga", 0.5, 0.8333, 0.1639], ["Ga", 0.5, 0.3333, 0.1639], ["Ga", 0.6667, 0.6667, 0.1639], ["Ga", 0.8333, 1.0, 0.1639], ["Ga", 0.6667, 0.1667, 0.1639], ["Ga", 0.8333, 0.5, 0.1639], ["Ga", 0.0, 0.8333, 0.1639], ["Ga", 1.0, 0.3333, 0.1639], ["N", 0.0, 0.5, 0.1773], ["N", 0.1667, 0.8333, 0.1773], ["N", 0.0, 0.0, 0.1773], ["N", 0.1667, 0.3333, 0.1773], ["N", 0.3333, 0.6667, 0.1773], ["N", 0.3333, 0.1667, 0.1773], ["N", 0.5, 0.5, 0.1773], ["N", 0.6667, 0.8333, 0.1773], ["N", 0.5, 0.0, 0.1773], ["N", 0.6667, 0.3333, 0.1773], ["N", 0.8333, 0.6667, 0.1773], ["N", 0.8333, 0.1667, 0.1773], ["Ga", 0.0, 0.5, 0.2185], ["Ga", 0.1667, 0.8333, 0.2185], ["Ga", 0.0, 0.0, 0.2185], ["Ga", 0.1667, 0.3333, 0.2185], ["Ga", 0.3333, 0.6667, 0.2185], ["Ga", 0.3333, 0.1667, 0.2185], ["Ga", 0.5, 0.5, 0.2185], ["Ga", 0.6667, 0.8333, 0.2185], ["Ga", 0.5, 0.0, 0.2185], ["Ga", 0.6667, 0.3333, 0.2185], ["Ga", 0.8333, 0.6667, 0.2185], ["Ga", 0.8333, 0.1667, 0.2185], ["N", 0.1667, 0.6667, 0.2319], ["N", 0.3333, 1.0, 0.2319], ["N", 0.1667, 0.1667, 0.2319], ["N", 0.3333, 0.5, 0.2319], ["N", 0.5, 0.8333, 0.2319], ["N", 0.5, 0.3333, 0.2319], ["N", 0.6667, 0.6667, 0.2319], ["N", 0.8333, 1.0, 0.2319], ["N", 0.6667, 0.1667, 0.2319], ["N", 0.8333, 0.5, 0.2319], ["N", 0.0, 0.8333, 0.2319], ["N", 1.0, 0.3333, 0.2319], ["H", 0.3333, 1.0, 0.2534], ["H", 0.1667, 0.1667, 0.2534], ["H", 0.3333, 0.5, 0.2534], ["H", 0.5, 0.8333, 0.2534], ["H", 0.6667, 0.6667, 0.2534], ["H", 0.6667, 0.1667, 0.2534], ["H", 0.8333, 0.5, 0.2534], ["H", 0.0, 0.8333, 0.2534], ["H", 1.0, 0.3333, 0.2534], ["O", 0.3193, 0.7093, 0.6264], ["O", 0.7468, 0.4302, 0.6645], ["N", 0.6242, 0.4515, 0.62], ["O", 0.5336, 0.9875, 0.9618], ["Al", 0.0885, 0.8723, 0.8787], ["O", 0.1448, 0.0212, 0.7012], ["O", 0.9918, 0.0148, 0.963], ["N", 0.5087, 0.7024, 0.8053], ["N", 0.7721, 0.9844, 0.6715], ["O", 0.6588, 0.8752, 0.7547], ["O", 0.883, 0.991, 0.8326], ["O", 0.9598, 0.5006, 0.6981], ["P", 0.5658, 0.616, 0.8172], ["O", 0.1467, 0.2295, 0.917], ["P", 0.7256, 0.3472, 0.751], ["N", 0.1257, 0.2091, 0.7277], ["Al", 0.9493, 0.3361, 0.9433], ["P", 0.8726, 0.1293, 0.6579], ["O", 0.3641, 0.9865, 0.8146], ["Al", 0.2616, 0.9791, 0.9373], ["O", 0.0455, 0.1961, 0.7801], ["P", 0.302, 0.5477, 0.7351], ["O", 0.72, 0.6839, 0.7476], ["O", 0.8592, 0.2131, 0.8085], ["Al", 0.6802, 0.8192, 0.9107], ["O", 0.0192, 0.13, 0.6559], ["O", 0.5384, 0.836, 0.9213], ["O", 0.374, 0.498, 0.7146], ["O", 0.7139, 0.8596, 0.8739], ["O", 0.7181, 0.2269, 0.7693], ["O", 0.3536, 0.9896, 0.6748], ["O", 0.5092, 0.8998, 0.6662], ["O", 0.2134, 0.3247, 0.6285], ["O", 0.9289, 0.842, 0.8651], ["O", 0.8166, 0.5492, 0.911], ["O", 0.9275, 0.4564, 0.877], ["O", 0.248, 0.2566, 0.6776], ["P", 0.2262, 0.3765, 0.9305], ["P", 0.8885, 0.2952, 0.8779], ["O", 0.8409, 0.971, 0.9204], ["O", 0.7254, 0.8782, 0.9646], ["P", 0.9601, 0.5625, 0.9032], ["O", 0.5885, 0.3599, 0.7554], ["O", 0.0372, 0.8242, 0.6643], ["Al", 0.2401, 0.1753, 0.8962], ["N", 0.3612, 0.216, 0.8228], ["O", 0.4795, 0.12, 0.8568], ["O", 0.8364, 0.1549, 0.6285], ["P", 0.8115, 0.8588, 0.8513], ["P", 0.721, 0.567, 0.9359], ["O", 0.177, 0.6592, 0.6694], ["O", 0.1717, 0.9966, 0.9065], ["O", 0.4023, 0.6732, 0.7504], ["O", 0.8274, 0.4925, 0.7626], ["O", 0.3549, 0.7304, 0.9597], ["P", 0.7655, 0.8434, 0.7405], ["P", 0.3186, 0.3219, 0.8368], ["Al", 0.4512, 0.5575, 0.6806], ["P", 0.4466, 0.8615, 0.942], ["Al", 0.4056, 0.228, 0.7538], ["P", 0.4959, 0.0343, 0.6613], ["O", 0.0187, 0.5164, 0.9263], ["O", 0.6146, 0.1588, 0.6757], ["O", 0.2015, 0.4306, 0.7563], ["Al", 0.18, 0.9, 0.686], ["O", 0.3601, 0.9075, 0.9238], ["O", 0.5759, 0.7347, 0.6807], ["O", 0.9717, 0.2633, 0.8579], ["Al", 0.7854, 0.3216, 0.6851], ["O", 0.2845, 0.2834, 0.8677], ["N", 0.6072, 0.4082, 0.9436], ["O", 0.1574, 0.8768, 0.9629], ["O", 0.4442, 0.4799, 0.8359], ["Al", 0.5082, 0.8122, 0.7777], ["P", 0.2219, 0.5884, 0.6451], ["P", 0.4484, 0.3035, 0.9388], ["O", 0.6215, 0.8161, 0.6304], ["O", 0.8208, 0.6423, 0.9599], ["P", 0.6286, 0.2524, 0.8507], ["O", 0.222, 0.1061, 0.6343], ["P", 0.1772, 0.2017, 0.6473], ["O", 0.6511, 0.2321, 0.8181], ["O", 0.3673, 0.8477, 0.7753], ["O", 0.2784, 0.4975, 0.9121], ["O", 0.8968, 0.2532, 0.6764], ["P", 0.313, 0.9458, 0.7814], ["O", 0.7277, 0.2121, 0.8675], ["N", 0.0971, 0.5664, 0.8152], ["O", 0.6728, 0.6574, 0.9204], ["O", 0.3038, 0.5338, 0.6615], ["O", 0.1637, 0.8978, 0.7791], ["N", 0.983, 0.6903, 0.6175], ["O", 0.3006, 0.2828, 0.7696], ["O", 0.1949, 0.5704, 0.7172], ["P", 0.8569, 0.0021, 0.9518], ["O", 0.0549, 0.7068, 0.8909], ["P", 0.3463, 0.0806, 0.8361], ["O", 0.8603, 0.144, 0.9589], ["P", 0.1055, 0.6172, 0.6994], ["O", 0.3666, 0.2231, 0.7182], ["O", 0.7157, 0.7132, 0.8354], ["P", 0.6301, 0.8608, 0.661], ["O", 0.9233, 0.8887, 0.6254], ["O", 0.7871, 0.6679, 0.6526], ["O", 0.6474, 0.3891, 0.8566], ["O", 0.6223, 0.5355, 0.7998], ["O", 0.5533, 0.4859, 0.67], ["Al", 0.7004, 0.5499, 0.7681], ["P", 0.2177, 0.1756, 0.7077], ["O", 0.1374, 0.7592, 0.7102], ["P", 0.9402, 0.7713, 0.6392], ["O", 0.0916, 0.4839, 0.6296], ["P", 0.7118, 0.1559, 0.799], ["O", 0.7351, 0.309, 0.7217], ["O", 0.411, 0.0856, 0.7661], ["O", 0.2187, 0.9877, 0.8542], ["O", 0.1836, 0.305, 0.8242], ["O", 0.3531, 0.3695, 0.9468], ["O", 0.379, 0.1631, 0.9569], ["O", 0.8732, 0.3774, 0.9711], ["N", 0.1185, 0.66, 0.827], ["O", 0.6196, 0.004, 0.7971], ["Al", 0.9967, 0.1849, 0.8198], ["O", 0.8871, 0.2581, 0.9085], ["P", 0.6743, 0.5018, 0.6511], ["P", 0.1613, 0.2667, 0.7587], ["O", 0.4936, 0.0543, 0.6296], ["O", 0.4125, 0.2458, 0.909], ["O", 0.1269, 0.3683, 0.9553]]}, "definitions": "The barrier for holes is the channel's valence edge less the insulator's, and that for electrons is the insulator's conduction edge less the channel's. By our own rule, the glass's valence edge passes over one filled level for every 20 anions, which in oxides usually puts it 0.2 to 0.7 eV under the highest, and with nitrogen can put it further. Its conduction edge passes over up to as many empty levels that are spread over fewer than ten atoms.", "run_times": ["r²SCAN and HSE06 on the channel's crystal (4 atoms): 11 s on 16 vCPUs (Intel Xeon).", "melt, quench and vibrations of the glass with PET-MAD, 6 runs (115 atoms): 2,395 to 2,851 s each on 4 vCPUs (AMD EPYC).", "r²SCAN relaxation of the glass in the DFT code, 5 runs (115 atoms): 349 to 838 s each on 16 vCPUs (Intel Xeon).", "levels of the glass in the DFT code, once with HSE06 and twice with dielectric-dependent PBE0, 5 runs (115 atoms): 348 to 466 s each on 16 vCPUs (Intel Xeon).", "r²SCAN relaxation of the glass in the DFT code, with no result: 1,314 s on 16 vCPUs (Intel Xeon).", "melt and quench of the insulator on the channel with PET-MAD, 10 runs (297 atoms): 1,341 to 1,916 s each on 16 vCPUs (AMD EPYC).", "r²SCAN relaxation of the stack in the DFT code, 10 runs (387 atoms): 606 to 2,445 s each on 16 vCPUs (Intel Xeon)."]}